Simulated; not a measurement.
{"formula": "Sr3MgGeN4", "space_group": "Pnna", "property": "large polarons", "method": {"name": "r²SCAN, by Fröhlich's model and Feynman's solution of it, from the band masses, the Born charges and the vibrations at Γ", "program": "dft", "known_error": "In our tests on six simple semiconductors and halides, the electrons' coupling lay within 20% of the value that follows from measurements in five (listed by Devreese, arXiv:cond-mat/0004497) and was half of it in CuCl (whose measured phonon we took from memory), and holes, edges of d or f bands and compounds of Pb, Bi or Po weren't tested."}, "notes": ["Masses are in electron masses, at the polar phonons' energy from each band edge, and α is the Fröhlich coupling. The model leaves out short-range forces, which can trap a carrier whatever its α.", "Here k is in the reciprocal vectors of the cell that is given.", "The remaining notes are on the crystal's structure and ground state.", "The gap in r²SCAN is typically 20 to 30% too narrow, by our tests."], "values": {"electron_frohlich_coupling": 1.21, "electron_polaron_binding_meV": 61, "electron_polaron_mass_m_e": 0.39, "hole_frohlich_coupling": 2.46, "hole_polaron_binding_meV": 127, "hole_polaron_mass_m_e": 2.8, "mean_longitudinal_polar_phonon_meV": 50}, "structure": {"cell": {"a": 5.94, "b": 10.328, "c": 9.613}, "sites": [["Sr", "4c", 0.25, 0, 0.0925], ["Sr", "8e", 0.1127, 0.1532, 0.4094], ["Mg", "4d", 0.6576, 0.25, 0.25], ["Ge", "4c", 0.25, 0, 0.7681], ["N", "8e", 0.0152, 0.0839, 0.6641], ["N", "8e", 0.1175, 0.6364, 0.6284]], "relaxed_in": "r²SCAN", "starting_structure": "a measured one from the Crystallography Open Database"}, "ground_state": {"method": "r²SCAN", "program": "dft", "energy_above_hull_meV_per_atom": 0, "magnetic_order": "none"}, "notes_on_the_results": {"notes": ["ε∞ is 5.29 and ε₀ is 16.0, and 1/ε∞ − 1/ε₀, as a mean over directions, is 0.126. The longitudinal polar modes that screen most lie between 25 and 81 meV. One mean stands for them only roughly.", "Electrons, at Γ: the conductivity mass is 0.31, and α uses ⟨√m⟩² = 0.31. Summed over the polar modes, α is 1.21, and with a mean phonon of 50 meV the length √(ħ/2mω) is 15.8 Å. The polaron is bound by 61.0 meV, and its mass is 0.39.", "Holes, at Γ: the conductivity mass is 1.7, and α uses ⟨√m⟩² = 1.3. Summed over the polar modes, α is 2.46, and with a mean phonon of 50 meV the length √(ħ/2mω) is 7.8 Å. The polaron is bound by 127 meV, and its mass is 2.8. Another valley at the zone-boundary point k = (0, 0.5, 0.5), 0.07 eV further from the gap, is left out.", "Each band within 0.12 eV of an edge is calculated out to 0.4 Å⁻¹ from it, and interpolated smoothly between the calculated directions. The conductivity mass is from the carriers' mean squared speed in those bands, by Boltzmann's weights. Their kT is set to two fifths of the phonons' energy, so that a parabolic band's current would be carried at that energy.", "For the coupling and the range of masses, a band is taken as a parabola in each direction, which understates α and the polaron's mass where it flattens further out. Where it doesn't reach the phonons' energy, the parabola is fitted where it comes nearest to that, and is rough. In the coupling, a split-off band counts by its Boltzmann factor at 300 K, or is left out if it's over 0.04 eV away and flat in some direction. A polaron's mass is the conductivity mass times the factor that Feynman's whole solution gives for the ellipsoid that best fits its band."]}, "run_times": {"this_property": ["r²SCAN DFPT Γ-point phonons, permittivity and Born charges with their ground state (36 atoms, 24 k-points, further k-points of its own for the field's response): 5.0 min on 16 vCPUs (AMD EPYC).", "r²SCAN single point with band energies, 4 runs (36 atoms, 16 k-points): from 18 s (bands at 28 k-points) to 32 s (bands at 56 k-points) on 16 vCPUs (AMD EPYC), summing to 89 s.", "r²SCAN single point with band energies, 2 runs (36 atoms, 16 k-points): 33 s (bands at 10 k-points) and 72 s (bands at 17 k-points) on 4 vCPUs (Intel Xeon).", "Together these used 1.9 vCPU-hours."]}}